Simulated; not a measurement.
{"property": "binding energies and charge levels of a defect pair", "host": "β-Ga₂O₃", "formula": "Ga2O3", "space_group": "C2/m", "defect": "F on a site of O next to Hf on a site of Ga", "symbol": "F_O–Hf_Ga", "method": "The defects' values and the gaps are calculated by DFT, and not measured. The main ones are the hybrid HSE06's, with PBE0's and r²SCAN's beside them where those were obtained. The program is the DFT code, a plane-wave PAW code, at 420 eV, with one mean-value k-point in each supercell. In every functional the cell is held at r²SCAN's lattice, and the host's sites and the distances between them are r²SCAN's. At each charge r²SCAN relaxed many starts in the small cell (sites, bonds made or broken, spins and random moves), and the best of those in the main cell. HSE06 then relaxed the best few at the charges that might be stable, with further starts where a carrier might settle on one atom. PBE0, whose gap is wider, relaxed HSE06's lowest states again. Charged cells have Kumagai and Oba's correction (Phys. Rev. B 89, 195205), by our own code, with the static permittivity. Band edges are the perfect crystal's in the same functional, a hybrid's from a coarse mesh plus r²SCAN's change to a fine one, and they aren't shifted to the measured gap. As a check of the size, r²SCAN's lowest structures were relaxed again in the large cell. There is no spin–orbit coupling, dispersion term or vibrational energy. Each run's spin is collinear and fixed. Open shells with no net spin were tried only on dangling bonds in a covalent crystal, or where some moments had turned over by themselves. Holes on separate anions were mostly tried only with parallel spins, so their net spin is undecided.", "known_error": "Against 60 measured levels of pairs, most of them in Si and none a deep one in an oxide, this method's HSE06 missed by 0.09 eV on average and by at most 0.42, so close levels or spins may be in the wrong order, and 14 of the 60 came out metastable or at or beyond a band's edge. Against 18 measured binding energies HSE06 missed by 0.21 eV on average and by at most 0.74, nearly always binding too strongly. Other functionals' values weren't checked against measurements. Levels in wide-gap oxides and nitrides are probably less sure, since they move with the share of exact exchange. The large cell moved about 95% of r²SCAN's levels and bindings by 0.09 eV or less, though it tends to move a layered host's further. Searching 61 defects again, with three times the random moves, found a lower state in HSE06 for 5 of them, by 0.2 to 0.5 eV, and at 7 of 183 stable charges.", "definitions": "The two parts are nearest neighbours of their kinds of site, except where an atom has left its site and joins them, and an interstitial lies beside its partner or on an atom beside it. A binding energy is the separate parts' energy less the pair's, so it's positive where they attract. At a fixed charge the parts share it in the cheapest way that their counted states allow, which may leave a hole (h⁺) or an electron (e⁻) to the crystal. At a given Fermi level each has its own stable charge, and electrons come and go at that level. A neutral defect is the lowest of its neutral state and its charged ones with their carriers given to the crystal, at the band's edge or self-trapped. Each charge has the lowest sites, shape and spin that were found for it, so a level may join states on unlike sites. Levels are thermodynamic. Stable charges, structures and unlabelled values are HSE06's. A level at or just beyond an edge is of a localised state, and may lie inside the real gap, above all where HSE06's is too narrow. Another functional's values are for the same charges, from its own valence band, and may lie outside its own gap. They're left out where no such state was obtained in it, or its lowest isn't counted. A state isn't counted if a carrier has over 30% of its weight spread on the far half of the atoms, so shallow, hydrogen-like levels are missing, and such a donor or acceptor shows as charged across the gap. Nor is one in which the host breaks down at an extreme charge, by joining its anions with more holes than the parts bring or by further atoms leaving their sites, though most that have a milder charge's shape do count, as do most pairs with v_O at +2. Such states weren't searched in full. A state's energy is its cell's less the perfect cell's, with its electrons exchanged at the valence band's top and no reservoir for its atoms. Its nearest atoms are in Å from its middle. An atom's moment is the spin in its share of the cell, which can be a neighbour's dangling bond's. A small v is a vacancy.", "notes_with_values_in_HSE06_unless_they_name_another_method": ["Some of these results are doubtful; see the notes after them."], "band_gap_eV": {"HSE06": 4.18, "PBE0": 4.9, "r2SCAN": 3.03}, "binding_energies": {"at_fixed_charge": [{"reaction": "F_O(+1) + Hf_Ga(+1) → F_O–Hf_Ga(+2)", "binding_eV": {"HSE06": -0.64, "PBE0": -0.64, "r2SCAN": -0.63, "r2SCAN_in_the_large_cell": -0.62}}], "by_fermi_level_in_HSE06": [{"fermi_level": "the host's own trapped hole's", "reaction": "F_O(+1) + Hf_Ga(+1) → F_O–Hf_Ga(+2)", "binding_eV": {"HSE06": -0.64}}, {"fermi_level": "mid-gap", "reaction": "F_O(+1) + Hf_Ga(+1) → F_O–Hf_Ga(+2)", "binding_eV": {"HSE06": -0.64}}, {"fermi_level": "the conduction band's bottom", "reaction": "F_O(+1) + Hf_Ga(+1) → F_O–Hf_Ga(+2)", "binding_eV": {"HSE06": -0.64}}], "between_neutral_defects_in_HSE06": {"binding_eV": {"HSE06": -0.64}, "with_their_carriers_in_the_crystal": ["F_O–Hf_Ga(+2)", "F_O(+1)", "Hf_Ga(+1)"]}, "further_apart_in_r2SCAN": {"charge": 2, "about": "Some pairings beyond nearest neighbours, on the nearest pair's kinds of site, each relaxed once at its spin, with no search. A negative energy means that it's bound more strongly.", "pairings": [{"sites_apart_Å": 3.64, "energy_above_the_nearest_pair_eV": {"r2SCAN": -0.13}}]}}, "stable_charges_in_HSE06": [2], "charge_transition_levels": [], "levels_at_or_just_beyond_an_edge_in_HSE06": [{"transition": "(+2/0)", "above_valence_band_eV": {"HSE06": 4.22, "PBE0": 4.61, "r2SCAN": 3.3, "r2SCAN_in_the_large_cell": 3.3}, "below_conduction_band_in_HSE06_eV": -0.04, "below_conduction_band_in_PBE0_eV": 0.29}], "parts_alone": {"F_O": {"stable_charges_in_HSE06": [1], "charge_transition_levels": []}, "Hf_Ga": {"stable_charges_in_HSE06": [1], "charge_transition_levels": []}}, "states": [{"method": "HSE06", "charge": 2, "stable_for_fermi_levels_eV": [0.0, 4.18], "net_spin_μB": 0, "structure": "One F lies on a 4-fold site of O, with 3 Ga at 2.00 to 2.43 Å and 1 Hf at 2.19 Å. One Hf lies on a 6-fold site of Ga, with 5 O at 1.97 to 2.14 Å and 1 F at 2.19 Å. Those two atoms are 2.19 Å apart.", "energy_eV": {"HSE06": -12188.819}, "of_which_Kumagai_Oba_correction_eV": 0.9, "nearest_atoms": ["F 1.06 0.00 0.28", "Hf -1.06 0.00 -0.28", "O -3.00 0.00 -0.58", "Ga 2.57 0.00 -1.03", "O -0.62 1.59 -1.41", "O -0.61 -1.60 -1.41", "O -1.08 1.49 1.25", "O -1.07 -1.50 1.25", "Ga 0.76 1.64 2.03", "Ga 0.77 -1.66 2.03"], "next_state_found": {"method": "HSE06", "higher_by_eV": {"HSE06": 0.04}, "net_spin_μB": 0, "structure": "One F lies on a 3-fold site of O, with 2 Ga at 1.97 to 2.31 Å and 1 Hf at 2.15 Å. One Hf lies on a 6-fold site of Ga, with 5 O at 2.00 to 2.14 Å and 1 F at 2.15 Å. Those two atoms are 2.15 Å apart."}}, {"method": "HSE06", "charge": 0, "stable_for_fermi_levels_eV": null, "net_spin_μB": 0, "structure": "One Hf lies on a 6-fold site of Ga, with 6 O at 2.03 to 2.25 Å and 1 F at 2.19 Å. One F lies between the sites, with 3 Ga at 2.12 to 2.52 Å, 1 Hf at 2.19 Å and 5 O at 2.28 to 2.60 Å. A 3-fold site of O is empty, 3.42 Å from the Hf and 1.65 Å from the F. Those two atoms are 2.19 Å apart.", "energy_eV": {"HSE06": -12180.381}, "of_which_Kumagai_Oba_correction_eV": 0}, {"method": "HSE06", "charge": -1, "stable_for_fermi_levels_eV": null, "net_spin_μB": 1, "structure": "One F lies between the sites, with 2 Ga at 2.04 to 2.18 Å, 1 Hf at 2.14 Å and 5 O at 2.30 to 2.58 Å. One Hf lies 0.32 Å from a 6-fold site of Ga, with 5 O at 2.08 to 2.37 Å and 1 F at 2.14 Å. A 3-fold site of O is empty, 1.46 Å from the F and 1.64 Å from the Hf. Those two atoms are 2.14 Å apart. Its largest moments, in μB, are 0.25 on Ga, 0.23 on Hf, 0.11 on Ga and 0.10 on O.", "energy_eV": {"HSE06": -12175.242}, "of_which_Kumagai_Oba_correction_eV": -0.022}], "search": {"charges_tried": [-2, -1, 0, 1, 2], "r2SCAN_relaxations_in_the_small_cell": 314, "r2SCAN_relaxations_in_the_main_cell": 19, "HSE06_relaxations": 8}, "host_crystal": {"lattice": "relaxed in r²SCAN", "primitive_cell_Å": ["0.0000 3.0389 0.0000", "-1.3883 0.0000 5.6397", "6.1273 -1.5195 0.0024"], "atoms_Å": ["Ga 0.7000 0.0000 1.6630", "Ga 4.0390 1.5195 3.9792", "Ga 3.9246 0.0000 1.0480", "Ga 0.8144 1.5195 4.5941", "O 1.1667 0.0000 3.4363", "O 3.5723 1.5195 2.2059", "O 2.0360 0.0000 0.3591", "O 2.7030 1.5195 5.2830", "O 5.0319 0.0000 4.2674", "O -0.2929 1.5195 1.3748"], "static_permittivity_in_r2SCAN_xx_yy_zz": [10.2, 10.4, 12.2], "supercells": {"small": {"atoms": 80, "nearest_image_Å": 9.5}, "main": {"atoms": 170, "nearest_image_Å": 12.6, "matrix": [[-2, -2, -1], [-4, 1, 0], [1, -1, -2]], "k_point": [0.23, -0.188, -0.083]}, "large": {"atoms": 340, "nearest_image_Å": 16.3}}}, "notes_on_the_results": {"notes_with_values_in_HSE06_unless_they_name_another_method": ["F_O–Hf_Ga(0) has rearranged so that its parts' sites are 3.65 Å apart, against 1.83 Å for the nearest such sites, so its binding and levels aren't those of a plain pair on nearest sites. One on neighbouring sites was 0.34 eV higher.", "In HSE06 the host traps a hole by itself, 0.24 eV from the band's edge, so a further one that a defect holds no more than 0.05 eV deeper isn't counted."]}, "run_times": ["search of many r²SCAN relaxations, four at a time, in the small cell, 9 runs (80 atoms): 842 to 1,508 s each on 16 vCPUs (AMD EPYC).", "r²SCAN relaxation, in the main cell, 21 runs: 52 to 353 s each on 8 vCPUs (AMD EPYC, Intel Xeon).", "HSE06 band edges, in the primitive cell (10 atoms): 16 s on 32 vCPUs (AMD EPYC).", "r²SCAN band edges, in the primitive cell, 2 runs (10 atoms): 4 to 44 s each on 32 vCPUs (AMD EPYC).", "HSE06 relaxation, in the main cell, 9 runs: 7 to 21 s each on one H100.", "r²SCAN relaxation, in the large cell: 58 s on 32 vCPUs (AMD EPYC).", "r²SCAN relaxation, in the large cell, 2 runs: 6 to 7 s each on one H100.", "PBE0 relaxation, in the main cell, 3 runs: 7 s each on one H100.", "PBE0 band edges, in the primitive cell (10 atoms): 13 s on 32 vCPUs (AMD EPYC)."]}